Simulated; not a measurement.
{"formula": "Rb3ZnB5O10", "space_group": "P2_1/c", "property": "Bader charges", "method": {"name": "r²SCAN, with Bader's analysis of the density", "program": "our DFT code", "known_error": "In our tests on over 100 crystals, our DFT code's and VASP's mean charges of an element differed by 0.01 e in the median, and by about 0.3 e at most, in perchlorates, where our DFT code's match a calculation with all the electrons."}, "notes": ["Sites are numbered by element in the order of the structure's list, and are given only where an element's atoms differ by 0.05 e or more.", "A Bader charge is not an oxidation state: in a salt it's usually smaller, and in an alloy it also counts how the atoms share the space.", "Our own script averages the atoms' charges, and gives any maximum of the density on a bond between two like atoms of a non-metal or metalloid to those atoms.", "The remaining notes are on the crystal's structure and ground state.", "The gap in r²SCAN is typically 20 to 30% too narrow, by our tests."], "values": {"mean_charges_e": {"Rb": 0.89, "Zn": 1.34, "B": 2.41, "O": -1.61}, "charges_of_unlike_sites_e": {"O1": -1.65, "O2": -1.64, "O3": -1.55, "O4": -1.55, "O5": -1.64, "O6": -1.64, "O7": -1.64, "O8": -1.56, "O9": -1.66, "O10": -1.55}, "mean_basin_volumes_Å3": {"Rb": 26.7, "Zn": 10.9, "B": 1.6, "O": 17.3}}, "structure": {"cell": {"a": 10.431, "b": 9.367, "c": 13.506, "beta": 122.85}, "sites": [["Rb", "4e", 0.0135, 0.1246, 0.3422], ["Rb", "4e", 0.3091, 0.5697, 0.8025], ["Rb", "4e", 0.4455, 0.1679, 0.8908], ["Zn", "4e", 0.3297, 0.1928, 0.0725], ["B", "4e", 0.0855, 0.1867, 0.1095], ["B", "4e", 0.1364, 0.5373, 0.4383], ["B", "4e", 0.1788, 0.7187, 0.0281], ["B", "4e", 0.3264, 0.0047, 0.5515], ["B", "4e", 0.3743, 0.6178, 0.2281], ["O", "4e", 0.0216, 0.0679, 0.1323], ["O", "4e", 0.0123, 0.7108, 0.9667], ["O", "4e", 0.1871, 0.0894, 0.9269], ["O", "4e", 0.2383, 0.1945, 0.1649], ["O", "4e", 0.2309, 0.6426, 0.5132], ["O", "4e", 0.2313, 0.6042, 0.9827], ["O", "4e", 0.2456, 0.6973, 0.1556], ["O", "4e", 0.3414, 0.1234, 0.5032], ["O", "4e", 0.4132, 0.5126, 0.1747], ["O", "4e", 0.4572, 0.6349, 0.3453]], "relaxed_in": "r²SCAN", "starting_structure": "a calculated one from the Materials Project"}, "ground_state": {"method": "r²SCAN", "program": "our DFT code", "energy_above_hull_meV_per_atom": 0, "magnetic_order": "none"}, "run_times": {"this_property": ["Our DFT code, r²SCAN single point with Bader charges (76 atoms, 36 k-points): 69 s on 16 vCPUs (AMD EPYC)."]}}